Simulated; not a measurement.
{"formula": "In2O3", "space_group": "Ia-3", "property": "the electronic and static permittivities, Born charges and optical vibrations at Γ", "method": {"name": "the dielectric response, starting from the crystal as relaxed in RPBE", "program": "our DFT code", "run_in": "RPBE", "as_run": ["Our DFT code calculated the response to a field and the vibrations at Γ by perturbation theory in RPBE, for the relaxed crystal. The k-mesh may be coarse for the vibrations. It wasn't refined further, since a small error in their forces would change the static permittivity by under 4%."], "by_quantity": ["birefringence: RPBE, of the electrons alone, at long wavelengths; in size", "refractive index: RPBE, of the electrons alone, at long wavelengths"], "in_general": "Perturbation theory gives the electronic permittivity and, except in most magnets, the Born charges. Where it can't take the ground state's functional, another stands in. Harmonic vibrations give the ions' part. Against measurements, r²SCAN's electronic permittivity was typically 5% off (HSE06's 2%), at worst 31% high or 66% low, and the top frequency 3%. Across 120 crystals, r²SCAN's static permittivity was typically 4% off below 20, and 21% above. Our DFT code gives the electrons' response and force constants. A repeat uses VASP. Our own scripts take slopes where runs give only forces or Berry phases, impose symmetry and sum rules, find the modes, and apply Gonze and Lee's formulas.", "caveats": ["In our tests r²SCAN's ε∞ was 7% above measurement in GaAs, but 29% in Cu₂O, whose band edge has d states."]}, "notes": ["Our DFT code calculated the response to a field and the vibrations at Γ by perturbation theory in RPBE, for the relaxed crystal. The k-mesh may be coarse for the vibrations. It wasn't refined further, since a small error in their forces would change the static permittivity by under 4%."], "caution": "Some of these results are doubtful; see the notes after them.", "values": {"electronic_permittivity": 5.06, "static_permittivity": 12.6, "refractive_index": 2.249, "birefringence": 0, "lowest_optical_vibration_at_Γ_in_cm⁻¹": 93, "highest_vibration_at_Γ_without_the_longitudinal_shift_in_cm⁻¹": 560, "highest_vibration_at_Γ_with_the_longitudinal_shift_in_cm⁻¹": 560}, "structure": {"cell": {"a": 10.381}, "sites": [["In", "8a", 0, 0, 0], ["In", "24d", 0.2843, 0, 0.25], ["O", "48e", 0.0952, 0.1393, 0.6329]], "relaxed_in": "RPBE", "starting_structure": "a measured one from the Crystallography Open Database"}, "notes_on_the_results": {"notes": ["Electronic permittivity ε∞, with the ions held: 5.06. Well below the gap and above the vibrations, the mean gives a refractive index of 2.249. In RPBE, whose gaps are usually too narrow, the least direct gap is only 0.91 eV, so the index and the figures that follow from it may be too large. In our tests r²SCAN's ε∞ was 7% above measurement in GaAs, but 29% in Cu₂O, whose band edge has d states.", "Born charges in e, as means over directions: In1 +3.28 (principal values +2.59, +3.62 and +3.62), In2 +3.30 (principal values +3.01, +3.24 and +3.64), O −2.20 (principal values −2.56, −2.05 and −1.98).", "Static permittivity, with the ions free and the cell held: 12.6. Of the 7.57 that the ions add to the mean, 4.00 comes from the vibration at 317 cm⁻¹ (kinetic energy 87% O and 13% In), 1.29 from that at 296 cm⁻¹ (89% O and 11% In) and 1.20 from that at 360 cm⁻¹ (93% O). The lowest vibration that adds 0.1 or more is at 193 cm⁻¹ (92% In), and adds 0.19. The polar vibrations' mean frequency, weighted by what each adds and taken over inverse squares, is 310 cm⁻¹.", "Optical vibrations at Γ, without the longitudinal shift, run from 93 to 560 cm⁻¹, and number 117. The lowest one's kinetic energy is 96% In, and the highest one's 97% O. With the field that a long polar wave brings, the polar vibrations reach 550 cm⁻¹ at most, so the highest frequency is still the 560 of one that isn't polar."], "on_the_method": {"caveats": ["In RPBE, whose gaps are usually too narrow, the least direct gap is only 0.91 eV, so the index and the figures that follow from it may be too large."]}}, "run_times": {"this_calculation": ["Our DFT code, RPBE DFPT Γ-point phonons, permittivity and Born charges with their ground state (40 atoms, 4×4×4 k-mesh, 8×8×8 k-mesh for the field's response in a reduced basis): 24 min on 16 vCPUs (AMD EPYC)."]}}